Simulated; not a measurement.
{"formula": "CdS", "space_group": "P6_3mc", "property": "a dopant's or impurity's charge states, levels and formation energy", "of": {"defect": "interstitial Pt"}, "series": ["Guests between the atoms in CdS (P6_3mc)", "Pt between the atoms in different crystals"], "results": {"r²SCAN+rVV10": {"method": {"name": "r²SCAN+rVV10 supercell at one k-point, searched from several starting structures in PBEsol, corrected for its size, and set against HSE06's band edges, with the energies of the states that are stable or nearly so from a larger supercell of 96 atoms", "program": "VASP 6.6.1 for the supercells and the alignment of the band edges, and our DFT code for the host's permittivities, gap in HSE06 and competing phases, with our own scripts for the search, the relaxations and the size correction", "known_error": "As it's run here, against 10 measured levels of interstitials (all in Si or Ge), this method was 0.08 eV off on average, or 7% of the gap (18% at worst), where guessing mid-gap is 27% off. Any that it didn't find in the gap (2) count as at its edge. That passed our mark. As it's run here, against 33 measured levels of 4d and 5d metals on a site (21 in Si or Ge), this method was 0.18 eV off on average, or 14% of the gap (35% at worst), and mostly too high, where guessing mid-gap is 26% off. Any that it didn't find in the gap (5) count as at its edge. That passed our mark. The tests of the method as it's run here weren't blind: the calculation, and our rules for which values count, were refined after results on those cases had been seen, though nothing was fitted to them. Formation energies were checked only for 8 interstitial 3d metals in Si, and were 0.43 eV (16%) from measured ones on average, and mostly too low.", "formation_energies": "They are VASP's, all lowered by 0.03 eV, which is our DFT code's difference from it on single points at a charge of 0, each with its own elements. That is because VASP's PAW files here are lighter."}, "values": {"host_band_gap_in_HSE06_eV": 2.23, "stable_charges": [2, 1, 0], "further_charges_may_be_stable": true, "transition_levels": [{"charges": "+2/+1", "above_valence_band_eV": 0.51, "below_conduction_band_eV": 1.72}, {"charges": "+1/0", "above_valence_band_eV": 0.86, "below_conduction_band_eV": 1.36}], "formation_energy_with_fermi_level_at_valence_band_top_eV": {"+4": 1.14, "+3": 0.88, "+2": 0.6, "+1": 1.11, "0": 1.98}, "formation_energy_with_fermi_level_in_mid_gap_eV": 1.98, "growth_for_these_energies": {"favours_the_defect": "most", "chemical_potentials_from_elements_at_0_K_eV": {"Pt": -0.14}, "in_equilibrium_with": ["solid PtCd from the Materials Project", "solid PtS from the Materials Project"]}, "unpaired_electrons": {"+2": 0, "+1": 1, "0": 0}}, "bader_charges": {"method": "Bader's partition of r²SCAN+rVV10's density in our DFT code, on VASP's structures and spins, in units of e. They are usually much smaller than formal charges.", "by_the_cell's_charge": {"+2": {"guest": 0.23, "nearest_neighbours": [{"element": "Cd", "count": 3, "mean_charge": 0.96, "in_the_perfect_crystal": 0.94}, {"element": "S", "count": 4, "mean_charge": -0.8, "in_the_perfect_crystal": -0.94}]}, "+1": {"guest": -0.1, "nearest_neighbours": [{"element": "Cd", "count": 1, "mean_charge": 0.88, "in_the_perfect_crystal": 0.94}, {"element": "S", "count": 2, "mean_charge": -0.71, "in_the_perfect_crystal": -0.94}]}, "0": {"guest": -0.3, "nearest_neighbours": [{"element": "Cd", "count": 1, "mean_charge": 0.85, "in_the_perfect_crystal": 0.94}, {"element": "S", "count": 2, "mean_charge": -0.82, "in_the_perfect_crystal": -0.94}]}}}, "second_code": {"method": "Our DFT code repeated the stable states in r²SCAN+rVV10 as single points on VASP's structures and spins, with its own PAW files and its own energies of the elements. It then searched each for a lower electronic state, with the spin free and the atoms held. The structures, the band edges, any change in a larger supercell and any hydrogen-like estimate are taken from the first calculation, so those aren't checked.", "levels_above_valence_band": {"(+2/+1)": {"VASP_eV": 0.51, "dft_eV": 0.52, "difference_as_percent_of_the_gap": 0.2}, "(+1/0)": {"VASP_eV": 0.86, "dft_eV": 0.86, "difference_as_percent_of_the_gap": -0.1}}, "formation_energy_from_the_elements_in_mid_gap": {"VASP_eV": 1.87, "dft_eV": 1.84, "difference_as_percent": -1.5}, "search_by_charge": {"+2": "It found no state more than 0.05 eV lower.", "+1": "It found no state more than 0.05 eV lower.", "0": "It found no state more than 0.05 eV lower."}}, "g0w0": {"method": "Our DFT code ran G₀W₀ from r²SCAN, without spin–orbit coupling, on the host's own cell, with a k-mesh of 4×4×3, and on the defect's closed shells, with the supercell's 48 sites and one k-point. A closed shell's quasiparticle gives the level with the atoms held, and our own code corrects that for the cell's size, taking its charge as a point. VASP's energy of the relaxation that follows is added where an electron leaves, and subtracted where one arrives. A level that takes several electrons at once is the mean of its steps. These levels weren't converged in the cell's size or checked against measurements, and a d or f level can depend strongly on the functional from which G₀W₀ starts.", "host's_gap_eV": 2.5, "levels": {"(+2/+1)": {"r²SCAN+rVV10's_level_as_percent_of_HSE06's_gap": 23, "G₀W₀'s_level_above_its_valence_band_eV": 0.72, "as_percent_of_its_gap": 29, "steps": [{"from_charge": 2, "to_charge": 1, "G₀W₀'s_level_with_the_atoms_held_eV": 1.8, "r²SCAN+rVV10's_relaxation_energy_eV": 1.07, "change_in_a_larger_supercell_eV": -0.01}]}, "(+1/0)": {"r²SCAN+rVV10's_level_as_percent_of_HSE06's_gap": 39, "G₀W₀'s_level_above_its_valence_band_eV": 1.07, "as_percent_of_its_gap": 43, "steps": [{"from_charge": 0, "to_charge": 1, "G₀W₀'s_level_with_the_atoms_held_eV": 0.76, "r²SCAN+rVV10's_relaxation_energy_eV": 0.29, "change_in_a_larger_supercell_eV": 0.02}]}}}}, "HSE06": {"method": {"name": "HSE06 supercell at one k-point, with the atoms relaxed from where r²SCAN+rVV10 left them after a search in PBEsol, and corrected for its size, with r²SCAN+rVV10's changes of energy in a larger supercell of 96 atoms", "program": "Our DFT code, after the semilocal runs in VASP 6.6.1, with our own scripts for the search, the relaxations and the size correction", "known_error": "As it's run here, against 9 measured levels of interstitials (all in Si or Ge), this method was 0.13 eV off on average, or 12% of the gap (28% at worst), where guessing mid-gap is 26% off. Any that it didn't find in the gap (2) count as at its edge. That missed our pass mark, since it lacked over a fifth of the levels. It gave no value for 1 more. As it's run here, against 33 measured levels of 4d and 5d metals on a site (21 in Si or Ge), this method was 0.12 eV off on average, or 10% of the gap (32% at worst), and mostly too high, where guessing mid-gap is 26% off. Any that it didn't find in the gap (6) count as at its edge. That passed our mark. The tests of the method as it's run here weren't blind: the calculation, and our rules for which values count, were refined after results on those cases had been seen, though nothing was fitted to them."}, "values": {"host_band_gap_eV": 2.23, "stable_charges": [2, 1, 0], "further_charges_may_be_stable": true, "transition_levels": [{"charges": "+2/+1", "above_valence_band_eV": 0.65, "below_conduction_band_eV": 1.58}, {"charges": "+1/0", "above_valence_band_eV": 0.85, "below_conduction_band_eV": 1.38}], "capture_of_a_carrier": {"charge_before": 1, "captures": "electron", "zero_phonon_line_eV": 1.38, "relaxation_energy_eV": 0.39, "mean_phonon_energy_meV": 30, "huang_rhys_factor": 12.9, "classical_barrier_to_nonradiative_capture_eV": 0.62, "emission_peak_if_radiative_eV": 0.98, "emission_width_at_300_K_eV": 0.35}}}, "DD-RSH-CAM": {"method": {"name": "DD-RSH-CAM supercell at one k-point, with the atoms relaxed from where r²SCAN+rVV10 left them after a search in PBEsol, and corrected for its size, with r²SCAN+rVV10's changes of energy in a larger supercell of 96 atoms", "program": "Our DFT code, after the semilocal runs in VASP 6.6.1, with our own scripts for the search, the relaxations and the size correction", "known_error": "As it's run here, against 9 measured levels of interstitials (all in Si or Ge), this method was 0.23 eV off on average, or 20% of the gap (54% at worst), and mostly too high, where guessing mid-gap is 26% off. Any that it didn't find in the gap (2) count as at its edge. That missed our pass mark, since it lacked over a fifth of the levels. It gave no value for 1 more. As it's run here, against 31 measured levels of 4d and 5d metals on a site (21 in Si or Ge), this method was 0.17 eV off on average, or 13% of the gap (32% at worst), and mostly too high, where guessing mid-gap is 25% off. Any that it didn't find in the gap (6) count as at its edge. That passed our mark. It gave no value for 2 more. The tests of the method as it's run here weren't blind: the calculation, and our rules for which values count, were refined after results on those cases had been seen, though nothing was fitted to them."}, "values": {"host_band_gap_eV": 2.81, "stable_charges": [2, 1, 0], "further_charges_may_be_stable": true, "transition_levels": [{"charges": "+2/+1", "above_valence_band_eV": 1.07, "below_conduction_band_eV": 1.74}, {"charges": "+1/0", "above_valence_band_eV": 1.19, "below_conduction_band_eV": 1.62}], "capture_of_a_carrier": {"charge_before": 1, "captures": "electron", "zero_phonon_line_eV": 1.62, "relaxation_energy_eV": 0.43, "mean_phonon_energy_meV": 30, "huang_rhys_factor": 14.3, "classical_barrier_to_nonradiative_capture_eV": 0.83, "emission_peak_if_radiative_eV": 1.19, "emission_width_at_300_K_eV": 0.37}}}}, "formation_energy_from_the_elements_in_mid_gap": {"about": "The guest comes from its element at 0 K, and any atom that it replaces returns to its own, so no compound limits their chemical potentials. The Fermi level is in the middle of HSE06's gap, and each method has its own lowest charge there. The elements have r²SCAN's structures and magnetic orders in each method, but for weak moments and moves worth under 0.05 eV, and any change that r²SCAN found in a larger supercell is added in each. Unless it's noted otherwise, the r²SCAN and rev-vdW-DF2 values are VASP's, shifted by our DFT code's difference from it on single points in r²SCAN. The HSE06 value comes from the same code and supercells as its levels, with no dispersion forces. The rev-vdW-DF2 value comes from single points in VASP on r²SCAN's structures and spins, at each charge within 0.5 eV of the lowest in r²SCAN. HSE06's and rev-vdW-DF2's formation energies haven't been checked against measurements. HSE06's value rests on elemental Pt, and a hybrid is poorly suited to a metal with partly filled d bands.", "r²SCAN+rVV10": {"program": "VASP, shifted towards our DFT code", "charge": 0, "energy_eV": 1.84}, "HSE06": {"program": "our DFT code", "charge": 0, "energy_eV": 1.68, "by_charge_with_fermi_level_at_valence_band_top_eV": {"+2": 0.17, "+1": 0.83, "0": 1.68}}, "rev-vdW-DF2": {"program": "VASP, shifted towards our DFT code", "charge": 0, "energy_eV": 1.95}, "agreement": {"on_the_sign": "they agree", "spread_eV": 0.27, "spread_as_percent_of_the_mean_size": 15}}, "explaining_quantities": {"about": "These are for the first supercell, and the charges that came out stable, except those whose energy is only an estimate. Each functional relaxes from the last one's structure, and stops once it's predicted to gain under 8 meV more (16 in r²SCAN, after its first step), so distances may be a few hundredths of an Å off its own minimum, or still the last one's. One k-point can split bonds that should be equal, by as much as 6% for a soft centre in a narrow gap, and so a splitting of that size doesn't show a real distortion. A guest's move off its site may be false too. Orbitals are Kohn–Sham ones at the supercell's one k-point, which misses the band edges, and count from that functional's own valence-band top with no correction for the cell's charge, so they aren't transition levels. The nearest atoms needn't all be bonded.", "host_band_edges_on_r²SCAN+rVV10's_structure_with_the_mean_potentials_aligned": {"r²SCAN+rVV10": {"valence_band_top_eV": 0.0, "conduction_band_bottom_eV": 1.6}, "HSE06": {"valence_band_top_eV": -0.38, "conduction_band_bottom_eV": 1.85}}, "host_static_permittivity_in_r²SCAN_principal_values": [8.5, 8.5, 9.1], "r²SCAN+rVV10": {"moments_and_shares": "within VASP's atomic spheres", "by_charge": {"+2": {"nearest_atoms_Å": {"S": [2.43, 2.43, 2.48, 2.49], "Cd": [2.85, 2.91, 2.91]}, "largest_move_of_a_host_atom_Å": 0.55, "the_cell's_moment_μB": 0, "highest_filled_orbital": {"eV": -0.03, "percent_on_the_guest": 42}, "lowest_empty_orbital": {"eV": 1.46, "percent_on_the_guest": 49}}, "+1": {"no_atom_moved_in_this_functional": true, "nearest_atoms_Å": {"S": [2.24, 2.25], "Cd": [2.61, 2.93]}, "largest_move_of_a_host_atom_Å": 0.76, "the_cell's_moment_μB": 1, "moment_on_the_guest_μB": 0.42, "highest_filled_orbital": {"eV": -0.06, "percent_on_the_guest": 41}, "lowest_empty_orbital": {"eV": 0.58, "percent_on_the_guest": 55}}, "0": {"no_atom_moved_in_this_functional": true, "nearest_atoms_Å": {"S": [2.29, 2.3], "Cd": [2.55, 2.94]}, "largest_move_of_a_host_atom_Å": 0.71, "the_cell's_moment_μB": 0, "highest_filled_orbital": {"eV": 0.71, "percent_on_the_guest": 59}, "lowest_empty_orbital": {"eV": 2.61, "percent_on_the_guest": 4}}}}, "HSE06": {"moments_and_shares": "Hirshfeld's and Voronoi's, in our DFT code", "by_charge": {"+2": {"nearest_atoms_Å": {"S": [2.4, 2.41, 2.47, 2.48], "Cd": [2.85, 2.88, 2.9]}, "largest_move_of_a_host_atom_Å": 0.6, "the_cell's_moment_μB": 0, "highest_filled_orbital": {"eV": 0.0, "percent_on_the_guest": 27}, "lowest_empty_orbital": {"eV": 2.39, "percent_on_the_guest": 31}}, "+1": {"nearest_atoms_Å": {"S": [2.24, 2.24], "Cd": [2.62, 2.97]}, "largest_move_of_a_host_atom_Å": 0.77, "the_cell's_moment_μB": 1, "moment_on_the_guest_μB": 0.48, "highest_filled_orbital": {"eV": -0.12, "percent_on_the_guest": 18}, "lowest_empty_orbital": {"eV": 1.39, "percent_on_the_guest": 43}}, "0": {"nearest_atoms_Å": {"S": [2.29, 2.3], "Cd": [2.53, 2.97]}, "largest_move_of_a_host_atom_Å": 0.7, "the_cell's_moment_μB": 0, "highest_filled_orbital": {"eV": 0.63, "percent_on_the_guest": 40}, "lowest_empty_orbital": {"eV": 3.26, "percent_on_the_guest": 2}}}}, "DD-RSH-CAM": {"moments_and_shares": "Hirshfeld's and Voronoi's, in our DFT code", "by_charge": {"+2": {"nearest_atoms_Å": {"S": [2.4, 2.4, 2.47, 2.47], "Cd": [2.86, 2.89, 2.92]}, "largest_move_of_a_host_atom_Å": 0.6, "the_cell's_moment_μB": 0, "highest_filled_orbital": {"eV": -0.07, "percent_on_the_guest": 21}, "lowest_empty_orbital": {"eV": 3.04, "percent_on_the_guest": 31}}, "+1": {"nearest_atoms_Å": {"S": [2.23, 2.23], "Cd": [2.62, 2.99]}, "largest_move_of_a_host_atom_Å": 0.75, "the_cell's_moment_μB": 1, "moment_on_the_guest_μB": 0.53, "highest_filled_orbital": {"eV": -0.13, "percent_on_the_guest": 10}, "lowest_empty_orbital": {"eV": 2.18, "percent_on_the_guest": 45}}, "0": {"nearest_atoms_Å": {"S": [2.29, 2.29], "Cd": [2.52, 2.98]}, "largest_move_of_a_host_atom_Å": 0.68, "the_cell's_moment_μB": 0, "highest_filled_orbital": {"eV": 0.54, "percent_on_the_guest": 36}, "lowest_empty_orbital": {"eV": 3.89, "percent_on_the_guest": 2}}}}}, "structure": {"host": {"relaxed_in": "r²SCAN+rVV10", "relaxed_by": "our DFT code", "cell": {"a": 4.144, "c": 6.736}, "sites": [["Cd", "2b", "1/3", "2/3", 0], ["S", "2b", "1/3", "2/3", 0.3768]], "starting_structure": "a measured one from the Crystallography Open Database"}, "defect_in_r²SCAN+rVV10": {"supercell_vectors_Å": [[8.287, 0.0, -6.736], [-4.144, 7.177, -6.736], [4.144, 7.177, 6.736]], "the_16_nearest_atoms_from_the_guest_by_charge_Å": {"+2": [["S", -1.67, -0.99, 1.46], ["S", 1.75, -0.99, 1.37], ["S", 1.71, 1.01, -1.5], ["S", -1.8, 1.01, -1.4], ["Cd", -2.03, -1.69, -1.07], ["Cd", -0.01, 2.84, -0.61], ["Cd", 2.09, -1.66, -1.17], ["S", 0.01, 2.67, 1.88], ["S", 0.01, -2.86, -1.89], ["Cd", -2.04, 1.32, 2.54], ["Cd", 2.06, 1.3, 2.57], ["Cd", 0.07, -2.52, 2.59], ["Cd", 3.99, 2.1, -0.87], ["Cd", -1.95, 1.18, -3.99], ["Cd", -4.05, 2.11, -0.64], ["Cd", 1.89, 1.21, -4.09]], "+1": [["S", -0.76, 2.1, -0.19], ["S", 1.45, -1.71, -0.2], ["Cd", 2.02, 1.11, 1.22], ["Cd", -0.72, -2.7, 0.89], ["Cd", -2.75, 0.72, 0.83], ["S", -2.79, -1.63, -0.08], ["Cd", -0.64, 1.97, -2.73], ["Cd", 1.41, -1.56, -2.75], ["S", 1.47, 0.84, -3.49], ["S", 1.55, 0.85, 3.6], ["Cd", -2.7, -1.59, -2.6], ["S", 3.76, 2.13, -0.1], ["S", -2.69, 0.8, 3.34], ["S", -0.63, -2.76, 3.4], ["S", -2.72, 0.78, -3.44], ["S", -0.66, -2.78, -3.46]], "0": [["S", -0.9, 2.1, -0.09], ["S", 1.39, -1.82, -0.11], ["Cd", 1.97, 1.05, 1.24], ["Cd", -0.75, -2.67, 0.96], ["Cd", -2.75, 0.67, 0.89], ["Cd", -0.64, 1.91, -2.57], ["S", -2.86, -1.68, -0.01], ["Cd", 1.38, -1.55, -2.6], ["S", 1.45, 0.82, -3.43], ["Cd", -2.71, -1.6, -2.52], ["S", 1.53, 0.82, 3.64], ["S", 3.75, 2.12, -0.02], ["S", -2.74, 0.76, -3.37], ["S", -2.72, 0.76, 3.42], ["S", -0.67, -2.8, -3.38], ["S", -0.66, -2.79, 3.47]]}}}, "notes": {"on all the methods": ["Charges from +4 to 0 were calculated, in a supercell of 48 atoms whose images lie 10.7 Å apart. There, at one mean-value k-point, away from Γ, VASP relaxed 145 defect structures with PBEsol, and then, with r²SCAN+rVV10, the best at each charge that the defect held. A relaxation stops, often at its first step in the second functional, once it is predicted to gain under 4 meV more in the first or 8 meV in the second (16 after its first step), and that gain is counted. One that runs out of steps may have up to 50 meV left. The size correction (after Kumagai and Oba) uses a static permittivity of 8.5 to 9.1 by axis. Of the structures in PBEsol, 112 began from random places, at charges of +4, +3, +2, +1 and 0, and two of these came to no usable end. An earlier best structure at each such charge was also relaxed further in PBEsol, towards a tolerance of 0.2 meV. Where PBEsol left other forms near the best there, the lowest few were relaxed in r²SCAN+rVV10 too. Last, eleven in PBEsol began from the best structure of a nearby charge. That stage found no clearly lower state that is counted. Since the first supercell's size can decide between close structures, three more of them, at a charge of 0, were relaxed in r²SCAN+rVV10 in a larger one too. No clearly lower state came of that.", "Only its likeliest places and some random ones were calculated, so a lower one may have been missed.", "A guest that takes a host atom's site, and leaves that atom between the others, can count as this defect too, but the search often misses such forms. The values aren't compared with those of the two as separate defects, which may cost less.", "Only the nearest neighbours are listed, so longer bonds may be left out.", "Every value leaves out spin–orbit coupling, which in r²SCAN+rVV10 hardly changes the host's gap. It is strong in the 5d shell of Pt, so any level or spin that involves that shell is less sure.", "The host was relaxed with its symmetry kept. On a coarser k-mesh that both codes took, VASP's gap with the supercell's PAW files differs from our DFT code's in HSE06 by −0.007 eV (−0.3%), and in DD-RSH-CAM by +0.011 eV (+0.4%).", "DD-RSH-CAM's share of exact exchange comes from the electronic permittivity in r²SCAN, and wasn't made self-consistent. Fitted to the screening in the random-phase approximation on r²SCAN's bands, its inverse range is 1.25 Å⁻¹.", "The search can still miss a lower structure. In 91 settled defects of a random sample, twelve further random starting structures at each charge that they held lowered the least energy at some Fermi level by over 0.1 eV in 11, in r²SCAN's first supercell. The median of those falls was 0.4 eV (17% of the gap), and the largest 1.9 eV. Counting unstable charges too, 27 of 424 states fell by over 0.1 eV. This record's search had one more round than was tested there, and how often that still misses a structure wasn't measured.", "To scale any error here, 0.1 eV is 4.5% of this crystal's gap in HSE06. The tests and other runs of ours that the methods' notes cite mostly used earlier builds of the programs."], "on r²SCAN+rVV10": ["Aligned by the mean electrostatic potential, HSE06's valence-band top lies 0.38 eV below r²SCAN+rVV10's, and its conduction-band bottom 0.26 eV above r²SCAN+rVV10's, whose gap is 1.60 eV with the supercell's settings. Unless it is said below, a deep level stays put while those edges move, so its depth changes by that edge's shift.", "With r²SCAN+rVV10, VASP also relaxed the states that are stable or nearly so in a larger supercell, of 96 atoms whose images lie 13.5 Å apart, and corrected them likewise. That changed their energies by +0.38 eV at +4, +0.26 eV at +3, +0.02 eV at +2, +0.01 eV at +1 and +0.03 eV at 0. The results include those changes, while the structures and the relaxation that follows a capture are the first cell's. Any other charge takes the change of the nearest one that was repeated. Counting from the valence-band top, the first cell alone gave (+2/+1) at 0.52 eV; (+1/0) at 0.85 eV.", "At a charge of +2, it has 4 S at 2.43 to 2.49 Å and 3 Cd at 2.85 to 2.91 Å. At a charge of +1, with one unpaired electron and 53% of the atoms' spin on one Pt, it has 2 S at 2.24 Å and 1 Cd at 2.61 Å, and one Cd atom has moved 0.8 Å away from it. At a charge of 0, it has 2 S at 2.29 Å and 1 Cd at 2.55 Å, and one Cd atom has moved 0.7 Å away from it.", "At a charge of +4 it or the atoms near it can rearrange, but the best such structure that was found misses being stable by 0.54 eV where it comes nearest: it has 6 S at 2.41 to 2.55 Å.", "From its element at 0 K, whatever else that would form, it costs 0.14 eV less.", "Of that relaxation, 0.12 eV is the correction for the cell's size, mostly for the ions' polarisation beyond it. The motion and its forces are only those within the cell. By the forces that set off that motion, the phonons' mean energy is 31 meV, and so the Huang–Rhys factor is 10.0. That makes the band 0.23 eV wide at half its height in the cold, and 0.32 eV at 300 K. The two states' parabolas cross 0.87 eV up, which is the classical barrier to capture without light. Any error in HSE06's gap passes into these energies. Stiff modes rule the phonons' mean energy, so the Huang–Rhys factor is a lower bound. This isn't the light of a transition within Pt's own d or f shells, which wasn't calculated. In our tests of an earlier version of this method in GaN, emission peaks were 0.15 to 0.9 eV too low, or 4 to 26% of its gap.", "Where Pt has a partly filled d or f shell, its levels are less sure, since r²SCAN misplaces such a shell. No run was made at a negative charge, since the search stops where PBEsol shows no level of the defect's own for more electrons, so such a state isn't ruled out.", "The size correction reaches 3.2 eV in the first supercell, so the energy at a charge of +4 and +3 is less sure.", "The chemical potentials rest on energies at 0 K in r²SCAN+rVV10, by our DFT code, of the elements, the host and any competing phases, each relaxed within its symmetry and searched for lower magnetic states in small cells. Those phases were picked from lists of known and predicted crystals by earlier calculations and learned potentials' estimates, so one may have been missed. Unmeasured cells that seem to be only the host with a little of the guest weren't counted."], "on HSE06": ["Our DFT code then relaxed the perfect cell and six of the defect's structures in HSE06, on the same lattice but without dispersion forces. The perfect cell's atoms hardly moved. The valence-band top and the gap of 2.23 eV are HSE06's by our DFT code for the crystal's own cell, whose atoms were relaxed likewise, but on a k-mesh and with its symmetry kept. That hardly changed the gap.", "At each structure's end our DFT code searched for a lower electronic state, with the net spin free. The atoms were held in that search, so it can miss a state that is lower only once they have moved. For the states that count it found none more than 0.03 eV lower.", "With r²SCAN+rVV10, VASP also relaxed the states that are stable or nearly so in a larger supercell, of 96 atoms whose images lie 13.5 Å apart, and corrected them likewise. That changed their energies by +0.38 eV at +4, +0.26 eV at +3, +0.02 eV at +2, +0.01 eV at +1 and +0.03 eV at 0. HSE06 wasn't run in that cell, and its energies at those charges are given the same changes. Any other charge takes the change of the nearest one that was repeated.", "As the Fermi level rises through the gap, the defect's charge goes from +2 to +1, then 0. (+2/+1) lies 0.65 eV above the valence-band top and 1.58 eV below the conduction-band bottom. (+1/0) lies 0.85 eV above the valence-band top and 1.38 eV below the conduction-band bottom. No negative state was found to be stable in the gap.", "Counting from the valence-band top, the study from r²SCAN+rVV10's energies, in the same gap, has (+2/+1) at 0.51 eV; (+1/0) at 0.87 eV.", "At a charge of +2, it has 4 S at 2.40 to 2.48 Å and 3 Cd at 2.85 to 2.90 Å. At a charge of +1, with one unpaired electron and 88% of the atoms' spin on one Pt and two S, it has 2 S at 2.24 Å and 1 Cd at 2.62 Å, and one Cd atom has moved 0.8 Å away from it. At a charge of 0, it has 2 S at 2.30 Å and 1 Cd at 2.53 Å.", "At a charge of +4 it can rearrange, but the best such structure that was found misses being stable by 0.57 eV where it comes nearest: it has 6 S at 2.38 to 2.53 Å.", "The defect's own relaxation in HSE06 gained 0.06 eV at +4, 0.04 eV at +3, 0.05 eV at +2, 0.02 eV at +1 and 0.01 eV at 0.", "At a charge of +1 the defect can capture an electron from the conduction-band bottom, which frees 1.38 eV. The atoms then move, by 2.9 amu^½ Å in mass-weighted distance, and give 0.39 eV to phonons, so the emission peaks at 0.98 eV. Of that relaxation, 0.13 eV is the correction for the cell's size, mostly for the ions' polarisation beyond it. The motion and its forces are only those within the cell. By the forces that set off that motion, the phonons' mean energy is 30 meV, and so the Huang–Rhys factor is 13. That makes the band 0.26 eV wide at half its height in the cold, and 0.35 eV at 300 K. The two states' parabolas cross 0.62 eV up, which is the classical barrier to capture without light. Any error in HSE06's gap passes into these energies. Stiff modes rule the phonons' mean energy, so the Huang–Rhys factor is a lower bound. This isn't the light of a transition within Pt's own d or f shells, which wasn't calculated. This hybrid's light, as it's calculated here, wasn't checked against measurement.", "Where Pt has a partly filled d or f shell, its levels are less sure, since its starting structures and spins come from semilocal functionals, and a hybrid too can misplace such a shell. No run was made at a negative charge, since the search stops where PBEsol shows no level of the defect's own for more electrons, so such a state isn't ruled out.", "The charge +1 is stable by only 0.10 eV, which is within this method's error, so it may not be stable at all."], "on DD-RSH-CAM": ["Our DFT code then relaxed the perfect cell and six of the defect's structures in DD-RSH-CAM, on the same lattice but without dispersion forces. The perfect cell's atoms hardly moved. The valence-band top and the gap of 2.81 eV are DD-RSH-CAM's by our DFT code for the crystal's own cell, whose atoms were relaxed likewise, but on a k-mesh and with its symmetry kept. That hardly changed the gap. DD-RSH-CAM's share of exact exchange falls from 100% at short range to 18% at long range, which is the inverse of the crystal's electronic permittivity, and is half way between at 0.4 Å.", "At each structure's end our DFT code searched for a lower electronic state, with the net spin free. The atoms were held in that search, so it can miss a state that is lower only once they have moved. For the states that count it found none more than 0.03 eV lower.", "With r²SCAN+rVV10, VASP also relaxed the states that are stable or nearly so in a larger supercell, of 96 atoms whose images lie 13.5 Å apart, and corrected them likewise. That changed their energies by +0.38 eV at +4, +0.26 eV at +3, +0.02 eV at +2, +0.01 eV at +1 and +0.03 eV at 0. DD-RSH-CAM wasn't run in that cell, and its energies at those charges are given the same changes. Any other charge takes the change of the nearest one that was repeated.", "As the Fermi level rises through the gap, the defect's charge goes from +2 to +1, then 0. (+2/+1) lies 1.07 eV above the valence-band top and 1.74 eV below the conduction-band bottom. (+1/0) lies 1.19 eV above the valence-band top and 1.62 eV below the conduction-band bottom. No negative state was found to be stable in the gap.", "Counting from the valence-band top, the study from r²SCAN+rVV10's energies, in HSE06's gap of 2.2 eV, has (+2/+1) at 0.51 eV; (+1/0) at 0.87 eV.", "At a charge of +2, it has 4 S at 2.40 to 2.47 Å and 3 Cd at 2.86 to 2.92 Å. At a charge of +1, with one unpaired electron and 51% of the atoms' spin on one Pt, it has 2 S at 2.23 Å and 1 Cd at 2.62 Å, and one Cd atom has moved 0.8 Å away from it. At a charge of 0, it has 2 S at 2.29 Å and 1 Cd at 2.52 Å.", "At a charge of +4 it can rearrange, but the best such structure that was found misses being stable by 0.04 eV where it comes nearest: it has 6 S at 2.37 to 2.52 Å.", "The defect's own relaxation in DD-RSH-CAM gained 0.07 eV at +4, 0.04 eV at +3, 0.05 eV at +2, 0.03 eV at +1 and 0.02 eV at 0.", "At a charge of +1 the defect can capture an electron from the conduction-band bottom, which frees 1.62 eV. The atoms then move, by 3.1 amu^½ Å in mass-weighted distance, and give 0.43 eV to phonons, so the emission peaks at 1.19 eV. Of that relaxation, 0.13 eV is the correction for the cell's size, mostly for the ions' polarisation beyond it. The motion and its forces are only those within the cell. By the forces that set off that motion, the phonons' mean energy is 30 meV, and so the Huang–Rhys factor is 14. That makes the band 0.27 eV wide at half its height in the cold, and 0.37 eV at 300 K. The two states' parabolas cross 0.83 eV up, which is the classical barrier to capture without light. Any error in DD-RSH-CAM's gap passes into these energies. Stiff modes rule the phonons' mean energy, so the Huang–Rhys factor is a lower bound. This isn't the light of a transition within Pt's own d or f shells, which wasn't calculated. This hybrid's light, as it's calculated here, wasn't checked against measurement.", "Where Pt has a partly filled d or f shell, its levels are less sure, since its starting structures and spins come from semilocal functionals, and a hybrid too can misplace such a shell. No run was made at a negative charge, since the search stops where PBEsol shows no level of the defect's own for more electrons, so such a state isn't ruled out.", "The charge +1 is stable by only 0.06 eV, which is within this method's error, so it may not be stable at all."]}, "run_times": ["HSE06 single point, with a search for lower states, in our DFT code, 2 runs (48 to 49 atoms): 173 to 574 s each on 8 vCPUs (Intel Xeon).", "HSE06 relaxation, with a search for lower states, in our DFT code, 7 runs (48 to 49 atoms): 196 to 471 s each on 8 vCPUs (AMD EPYC, Intel Xeon).", "HSE06 band edges of the host in our DFT code (4 atoms): 19 s on 16 vCPUs (Intel Xeon).", "HSE06 relaxation of the host's own cell in our DFT code (4 atoms): 7 s on 8 vCPUs (AMD EPYC).", "DD-RSH-CAM single point, with a search for lower states, in our DFT code, 2 runs (48 to 49 atoms): 212 to 274 s each on 8 vCPUs (AMD EPYC, Intel Xeon).", "DD-RSH-CAM relaxation, with a search for lower states, in our DFT code, 7 runs (48 to 49 atoms): 268 to 696 s each on 8 vCPUs (AMD EPYC, Intel Xeon).", "DD-RSH-CAM band edges of the host in our DFT code (4 atoms): 26 s on 16 vCPUs (Intel Xeon).", "DD-RSH-CAM relaxation of the host's own cell in our DFT code (4 atoms): 24 s on 8 vCPUs (Intel Xeon).", "HSE06 single point of a reference in our DFT code (1 atoms): 9 s on 8 vCPUs (AMD EPYC).", "r²SCAN+rVV10 single point, with a search for lower states, in our DFT code, 4 runs (48 to 49 atoms): 55 to 131 s each on 8 vCPUs (AMD EPYC, Intel Xeon).", "r²SCAN+rVV10 single point of a reference in our DFT code (1 atoms): 4 s on 8 vCPUs (AMD EPYC).", "G₀W₀ of the host in our DFT code (4 atoms): 11 s on 16 vCPUs (AMD EPYC).", "G₀W₀ of a doped supercell in our DFT code, 2 runs (49 atoms): 86 to 257 s each on 16 vCPUs (AMD EPYC)."]}